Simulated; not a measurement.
{"formula": "BN", "space_group": "F-43m", "property": "spin–orbit splittings at the band edges", "method": {"name": "r²SCAN with spin–orbit coupling", "program": "dft", "known_error": "In our tests on 11 semiconductors with no atom heavier than tellurium, r²SCAN's split-off energies were typically 5% under the measured ones (in Carrier and Wei, arXiv:cond-mat/0403409), while its gaps are usually too narrow, and its spin splittings have had only one test against measurement (Sakano et al., arXiv:1205.3005)."}, "notes": ["The bands, and so the gap, were made self-consistent with spin–orbit coupling, with no atom moved.", "The remaining notes are on the crystal's structure and ground state.", "The measured crystal that matches it was made under high pressure, and may be only metastable at normal pressure.", "A real form can lie above another if it is made at high pressure or temperature. DFT can also misrank two forms, as r²SCAN puts rutile above anatase, and hcp Co above bcc.", "The gap in r²SCAN is typically 20 to 30% too narrow, by our tests."], "structure": {"cell": {"a": 3.61}, "sites": [["B", "4a", 0, 0, 0], ["N", "4c", 0.25, 0.25, 0.25]], "relaxed_in": "r²SCAN", "starting_structure": "a measured one from the Crystallography Open Database"}, "values": {"r²SCAN_gap_without_the_coupling_eV": 5.0, "r²SCAN_gap_with_the_coupling_eV": 5.0, "valence_top_at": "Γ", "conduction_bottom_at": "X", "valence_split_off_energy_eV": 0.021, "valence_spin_splitting_meV": 0, "conduction_spin_splitting_meV": 0, "conduction_spin_splitting_coefficient_α_eV_Å": "under 0.05"}, "measured": ["The measured band gap is 6.36 eV, at an unstated temperature, taken here to be of the form with space group F-43m (quoted by Jana and Śmiga, arXiv:2611.38481, 2026).", "A measured gap includes the effects of vibrations and of spin–orbit coupling, which usually narrow it, and an optical one is lower again by the exciton's binding. Where the gap is indirect, a value that isn't said to be direct or indirect may be the lowest direct gap.", "Measured: band gap 6.4 eV (cubic).", "Measured: band gap 6.4 eV (zincblende, 300 K, indirect)."], "ground_state": {"method": "r²SCAN", "program": "dft", "energy_above_hull_meV_per_atom": 59, "magnetic_order": "none"}, "notes_on_the_results": {"notes": ["Without the coupling, the valence edge at Γ is a threefold level. With it, the edge there is fourfold, counting spins, and a twofold level lies 21 meV lower, which is the split-off energy.", "Without the coupling, the conduction edge isn't a threefold level that lies clear of the other bands, so it gets no split-off energy.", "Spins at the valence edge: the band's two branches lie within 1 meV of each other. At Γ the level is fourfold, or nearly, so no one Rashba coefficient describes it.", "Spins at the conduction edge: the band's two branches lie within 1 meV of each other. Near X they have no splitting that is linear in k, or one with a coefficient under 0.05 eV Å.", "The remaining notes are on the crystal's structure and ground state.", "The crystal lies 59 meV per atom above another structure of this formula, a measured one (COD 9008997) in space group P6_3/mmc, whose strongest bonds, judged by their lengths, form layers."]}, "run_times": {"this_property": ["r²SCAN+SOC single point with band energies (2 atoms, 9×9×9 k-mesh, with a search for the band edges): 3 s on 4 vCPUs (AMD EPYC)."]}}